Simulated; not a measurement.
{"formula": "Zr4CoCu", "space_group": "P4/mmm", "property": "altermagnetism and spin splitting", "method": {"name": "r²SCAN", "program": "dft", "known_error": "Its classing of a given order agreed with a second analysis for all 137 antiferromagnets in our tests, so it is as sure as the calculated order and structure."}, "notes": ["The remaining notes are on the crystal's structure and ground state.", "r²SCAN puts the magnetic metals Cr, Fe and Co too low in energy beside many of their compounds, so one that has been made can seem unstable, most of all where that element is among its competing phases.", "r²SCAN can give a metal moments that are too large, or that the real one lacks, and can choose the wrong order."], "caution": "The crystal's structure or ground state is in some doubt; see the notes after the results.", "structure": {"cell": {"a": 3.216, "c": 11.034}, "sites": [["Zr", "2g", 0, 0, 0.3429], ["Zr", "2h", 0.5, 0.5, 0.1474], ["Co", "1a", 0, 0, 0], ["Cu", "1d", 0.5, 0.5, 0.5]], "relaxed_in": "r²SCAN", "starting_structure": "a guess, made by putting other elements into a structure that a learned potential had relaxed, and scaling its cell"}, "values": {"is_altermagnet": false, "largest_spin_moment_within_a_sphere_μB": 1.54}, "ground_state": {"method": "r²SCAN", "program": "dft", "energy_above_hull_meV_per_atom": 13, "magnetic_order": "antiferromagnetic", "kind_of_order_is_decided_in_this_method": false}, "notes_on_the_results": {"notes": ["In the calculated order, spins are parallel out to 10.17 Å, and opposed in all of the Co–Co pairs at 11.03 Å and in all at 11.49 Å. The real crystal's pattern can be another.", "It isn't an altermagnet, since a translation takes one spin's atoms to the other's, which makes the two spins' bands the same at every k-point. None of the orders that were searched is one.", "The remaining notes are on the crystal's structure and ground state.", "The magnetic order is undecided, since the lowest states are too close to rank with confidence."]}}